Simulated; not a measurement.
{"material": "amorphous Zr₀.₇Ta₀.₃O₂.₁₅ on SiGe₃", "family": "amorphous insulators on silicon, germanium and other cubic channels", "design": {"channel": "SiGe3", "host": "Zr", "guest": "Ta", "share": 0.3, "nitrogen": 0}, "what": "one periodic stack of amorphous Zr₀.₇Ta₀.₃O₂.₁₅ and SiGe₃(001), with two interfaces", "formula": "Ta12Zr28Ge64O102Si24", "method": "A stack is periodic, with two abrupt interfaces on SiGe₃(001), and has no native oxide, interlayer, hydrogen or fixed charge. The insulator has just enough extra anions to take the electrons of the faces' cut bonds. The channel is an unstrained, ordered cell of eight atoms, and not a random alloy. The insulator was melted and quenched between the faces by the learned potential PET-MAD, with every mass set to 25 u, under restraints that keep the channel whole, its back bonds free of anions, the anions apart and the film unpolarised. Then r²SCAN relaxed it for up to about eight steps at one k-point, with the channel's inner planes held, and lined up the two sides by the potentials at their atoms. The insulator's edges are medians over 6 cells of the glass alone, which PET-MAD quenched and r²SCAN relaxed. They are from PBE0 with 1/ε∞ of exact exchange, in one snapshot of PET-MAD's zero-point and 300 K vibrations. The channel's edges are HSE06's at r²SCAN's lattice, with the valence edge raised as spin–orbit coupling raises r²SCAN's. The code is our DFT code, but for the channel's lattice and spin–orbit shift and the glass's ε∞, which are VASP's.", "check_against_measurements": {"summary": "This method failed its check, against internal photoemission from one group on 12 channels and photoemission from seven groups on silicon. Between channels, a change in the insulator's conduction edge over the channel's valence edge was 0.68 eV off (root mean square), where 0.5 was allowed and predicting no change gives 0.70. A change of insulator was 0.69 eV off for electrons, against 0.64, and 0.87 for holes, against 0.92. Without silica, both were about twice as far off as predicting no change. Against internal photoemission, the conduction edges of insulators other than silica lay 0.5 eV too low on silicon, on average, and 0.5 eV too high on germanium. Barriers for holes were 0.7 eV too high on average, and Al₂O₃'s and HfO₂'s on silicon 0.9 to 2.3 eV too high. Nine of the alloy channels weren't compared, SiGe among them. The channel's gap, which the barrier for electrons subtracts, is unchecked, as are the density, the permittivity and the bonds.", "properties": {}}, "caveats": ["The potential feels no long-range field, and it sets where the ions near the interface end up, and so the interface's dipole. Melting eight pairs again in r²SCAN moved their mean barriers by up to 0.7 eV, and the standard errors leave that out.", "A stack has a gap if r²SCAN gives it over 0.3 eV at its one k-point. The others are averaged in, and the mean is unsound if they are the majority.", "By our own rule, a cell is partly crystallised if its cations' strongest Bragg peak is over half a perfect crystal's. Glassy ones have 0.15 to 0.4 of it, and some lie between.", "The hybrid's gaps of these glasses can miss those of real films by about 2 eV either way. Silica's is 9.9 eV against a measured 8.9 (Afanas'ev and Stesmans, 2000)."], "this_stack": {"electron_barrier_ev": 1.317, "hole_barrier_ev": 3.483, "r2scan_gap_at_one_k_point_ev": 1.121}, "mean_of_all_stacks": {"electron_barrier_ev": 1.738, "hole_barrier_ev": 3.062, "percent_with_a_gap": 90.0}, "partly_crystallised": false, "strongest_bragg_peak_of_the_cations": 0.241, "mean_atom_of_the_channel_faces": {"bonds_to_insulator_anions": 2.062, "bonds_to_insulator_cations": 0.0, "bonds_along_the_face": 0.0, "share_with_under_four_bonds": 0.0}, "largest_force_left_ev_angstrom": 0.125, "quench_ps": 13.8, "structure_from_learned_potential": {"lattice_angstrom": [[11.229, 0.0, 0.0], [0.0, 11.229, 0.0], [0.0, 0.0, 31.602]], "sites_fractional": [["Ge", 0.9944, 0.9663, 0.4479], ["Ge", 0.2639, 0.2842, 0.4425], ["Ge", 0.0068, 0.5081, 0.4279], ["Ge", 0.2151, 0.7039, 0.4488], ["Ge", 0.5081, 0.0073, 0.4476], ["Ge", 0.8011, 0.3091, 0.4429], ["Ge", 0.4874, 0.4847, 0.454], ["Ge", 0.772, 0.7689, 0.4397], ["Ge", 0.3719, 0.1253, 0.4031], ["Ge", 0.3759, 0.6175, 0.4024], ["Ge", 0.8857, 0.1277, 0.4061], ["Ge", 0.8693, 0.6318, 0.3915], ["Si", 0.1363, 0.3791, 0.3914], ["Si", 0.1331, 0.8662, 0.4016], ["Si", 0.63, 0.3887, 0.4014], ["Si", 0.6305, 0.8876, 0.3999], ["Si", 0.25, 0.9985, 0.3582], ["Si", 0.257, 0.5061, 0.3531], ["Si", 0.7555, 0.0078, 0.3577], ["Si", 0.7454, 0.5, 0.3538], ["Ge", 0.0034, 0.2478, 0.3557], ["Ge", 0.0068, 0.7564, 0.3539], ["Ge", 0.5049, 0.2521, 0.3587], ["Ge", 0.5018, 0.754, 0.3588], ["Ge", 0.1264, 0.1236, 0.3109], ["Ge", 0.3736, 0.3764, 0.3109], ["Ge", 0.1264, 0.6236, 0.3109], ["Ge", 0.3736, 0.8764, 0.3109], ["Ge", 0.6264, 0.1236, 0.3109], ["Ge", 0.8736, 0.3764, 0.3109], ["Ge", 0.6264, 0.6236, 0.3109], ["Ge", 0.8736, 0.8764, 0.3109], ["Ge", 0.0014, 0.9986, 0.2655], ["Ge", 0.2486, 0.2514, 0.2655], ["Ge", 0.0014, 0.4986, 0.2655], ["Ge", 0.2486, 0.7514, 0.2655], ["Ge", 0.5014, 0.9986, 0.2655], ["Ge", 0.7486, 0.2514, 0.2655], ["Ge", 0.5014, 0.4986, 0.2655], ["Ge", 0.7486, 0.7514, 0.2655], ["Ge", 0.3736, 0.1236, 0.2211], ["Ge", 0.3736, 0.6236, 0.2211], ["Ge", 0.8736, 0.1236, 0.2211], ["Ge", 0.8736, 0.6236, 0.2211], ["Si", 0.1264, 0.3764, 0.2211], ["Si", 0.1264, 0.8764, 0.2211], ["Si", 0.6264, 0.3764, 0.2211], ["Si", 0.6264, 0.8764, 0.2211], ["Si", 0.2486, 0.9986, 0.1777], ["Si", 0.2486, 0.4986, 0.1777], ["Si", 0.7486, 0.9986, 0.1777], ["Si", 0.7486, 0.4986, 0.1777], ["Ge", 0.0014, 0.2514, 0.1777], ["Ge", 0.0014, 0.7514, 0.1777], ["Ge", 0.5014, 0.2514, 0.1777], ["Ge", 0.5014, 0.7514, 0.1777], ["Ge", 0.1264, 0.1236, 0.1332], ["Ge", 0.3736, 0.3764, 0.1332], ["Ge", 0.1264, 0.6236, 0.1332], ["Ge", 0.3736, 0.8764, 0.1332], ["Ge", 0.6264, 0.1236, 0.1332], ["Ge", 0.8736, 0.3764, 0.1332], ["Ge", 0.6264, 0.6236, 0.1332], ["Ge", 0.8736, 0.8764, 0.1332], ["Ge", 0.0008, 0.0003, 0.0884], ["Ge", 0.2557, 0.2453, 0.0881], ["Ge", 0.9997, 0.5002, 0.0885], ["Ge", 0.2525, 0.7506, 0.0861], ["Ge", 0.4996, 0.0041, 0.0856], ["Ge", 0.7474, 0.2563, 0.0838], ["Ge", 0.5013, 0.5014, 0.0847], ["Ge", 0.748, 0.7518, 0.0884], ["Ge", 0.3744, 0.1237, 0.0379], ["Ge", 0.366, 0.619, 0.038], ["Ge", 0.8676, 0.1147, 0.0423], ["Ge", 0.8573, 0.6088, 0.0449], ["Si", 0.1287, 0.371, 0.0485], ["Si", 0.1365, 0.888, 0.0446], ["Si", 0.6327, 0.3911, 0.0361], ["Si", 0.6313, 0.8858, 0.0436], ["Si", 0.2311, 0.0189, 0.9934], ["Si", 0.248, 0.4654, 0.9981], ["Si", 0.7751, 0.9691, 0.9954], ["Si", 0.6973, 0.5315, 0.9799], ["Ge", 0.027, 0.2211, 0.0066], ["Ge", 0.9821, 0.7684, 0.0147], ["Ge", 0.4809, 0.2802, 0.9952], ["Ge", 0.5209, 0.7455, 0.0011], ["O", 0.3503, 0.1949, 0.7234], ["Zr", 0.0072, 0.0398, 0.7263], ["O", 0.9016, 0.7026, 0.7411], ["O", 0.3359, 0.4368, 0.7372], ["Zr", 0.1101, 0.9409, 0.8249], ["Zr", 0.0376, 0.8764, 0.6383], ["O", 0.0584, 0.2097, 0.7549], ["O", 0.1975, 0.9752, 0.624], ["O", 0.1196, 0.1269, 0.833], ["Zr", 0.0301, 0.6284, 0.7788], ["O", 0.8842, 0.1261, 0.8908], ["O", 0.1773, 0.2617, 0.4877], ["O", 0.9816, 0.2554, 0.5555], ["O", 0.3866, 0.0869, 0.8016], ["O", 0.5527, 0.5173, 0.8643], ["O", 0.1444, 0.5489, 0.6291], ["Zr", 0.2818, 0.1975, 0.8489], ["Zr", 0.6508, 0.2007, 0.5296], ["O", 0.0746, 0.8824, 0.7021], ["O", 0.3355, 0.6962, 0.5866], ["O", 0.9184, 0.0011, 0.6693], ["O", 0.1426, 0.1491, 0.6898], ["O", 0.2094, 0.1406, 0.5663], ["Zr", 0.3112, 0.7179, 0.8205], ["Zr", 0.7178, 0.9894, 0.6928], ["O", 0.2417, 0.7182, 0.5047], ["Ta", 0.4881, 0.6098, 0.9074], ["O", 0.0056, 0.9158, 0.8738], ["O", 0.136, 0.7523, 0.8094], ["O", 0.2623, 0.5385, 0.8352], ["O", 0.9533, 0.2899, 0.9624], ["O", 0.4726, 0.9784, 0.6214], ["O", 0.8798, 0.8645, 0.4632], ["Zr", 0.2553, 0.5711, 0.6825], ["Zr", 0.537, 0.4152, 0.7092], ["O", 0.6611, 0.6671, 0.9931], ["O", 0.8865, 0.8773, 0.9894], ["O", 0.1299, 0.1179, 0.9805], ["O", 0.8239, 0.5333, 0.9518], ["O", 0.6768, 0.7673, 0.7762], ["O", 0.4165, 0.3328, 0.8466], ["Zr", 0.4334, 0.3941, 0.6029], ["Zr", 0.0128, 0.2929, 0.81], ["O", 0.8102, 0.0868, 0.736], ["Zr", 0.1739, 0.6247, 0.5716], ["O", 0.0914, 0.6081, 0.4584], ["O", 0.9166, 0.4196, 0.464], ["O", 0.3562, 0.3769, 0.9858], ["O", 0.7822, 0.2872, 0.4979], ["Ta", 0.3863, 0.44, 0.7975], ["O", 0.5682, 0.7409, 0.5504], ["O", 0.4682, 0.62, 0.4919], ["Ta", 0.2351, 0.8313, 0.7215], ["Zr", 0.5703, 0.3422, 0.8895], ["O", 0.7187, 0.0839, 0.6374], ["O", 0.3491, 0.5359, 0.9151], ["O", 0.691, 0.3256, 0.722], ["Zr", 0.4074, 0.7815, 0.5247], ["O", 0.5218, 0.2609, 0.9411], ["O", 0.1609, 0.4898, 0.9583], ["O", 0.7721, 0.9232, 0.8381], ["O", 0.1698, 0.6592, 0.7344], ["Zr", 0.5228, 0.7282, 0.7417], ["O", 0.5592, 0.8983, 0.7186], ["O", 0.5263, 0.3652, 0.7749], ["O", 0.8301, 0.7618, 0.9067], ["O", 0.9443, 0.7248, 0.6423], ["O", 0.0039, 0.3553, 0.8726], ["Zr", 0.5427, 0.1335, 0.6301], ["Zr", 0.8426, 0.9442, 0.8948], ["O", 0.5809, 0.1106, 0.4809], ["O", 0.0321, 0.7097, 0.9639], ["O", 0.2986, 0.4324, 0.5647], ["O", 0.3177, 0.9107, 0.5587], ["Zr", 0.8993, 0.4039, 0.5373], ["O", 0.029, 0.4567, 0.788], ["O", 0.3753, 0.378, 0.4645], ["Ta", 0.528, 0.0681, 0.8365], ["O", 0.1397, 0.3106, 0.6168], ["O", 0.2973, 0.9561, 0.9535], ["O", 0.5495, 0.9298, 0.8675], ["O", 0.7682, 0.5341, 0.5504], ["O", 0.0752, 0.9869, 0.4953], ["O", 0.9075, 0.4654, 0.605], ["O", 0.4864, 0.7655, 0.9442], ["Zr", 0.3939, 0.9054, 0.9017], ["O", 0.6203, 0.2014, 0.8496], ["O", 0.3985, 0.0896, 0.882], ["O", 0.7386, 0.9995, 0.9474], ["Zr", 0.1621, 0.3139, 0.5478], ["Zr", 0.2228, 0.1596, 0.6328], ["Ta", 0.8244, 0.8173, 0.7954], ["Zr", 0.337, 0.857, 0.6234], ["O", 0.4348, 0.6066, 0.788], ["O", 0.7158, 0.6787, 0.481], ["O", 0.9929, 0.0097, 0.59], ["O", 0.5606, 0.1139, 0.6956], ["O", 0.3681, 0.8251, 0.7693], ["O", 0.035, 0.5827, 0.8864], ["O", 0.3338, 0.9435, 0.6921], ["O", 0.756, 0.8121, 0.6864], ["O", 0.5678, 0.5054, 0.5798], ["Zr", 0.1826, 0.4712, 0.8951], ["O", 0.7342, 0.5783, 0.6492], ["O", 0.4244, 0.7328, 0.8702], ["O", 0.3978, 0.4761, 0.6585], ["O", 0.205, 0.7655, 0.6593], ["O", 0.5245, 0.2384, 0.574], ["O", 0.7535, 0.0875, 0.556], ["Zr", 0.87, 0.1416, 0.6016], ["O", 0.1013, 0.7915, 0.5779], ["O", 0.9542, 0.9306, 0.7793], ["O", 0.5885, 0.5752, 0.7177], ["O", 0.1522, 0.4, 0.6946], ["Ta", 0.9288, 0.6441, 0.9252], ["Ta", 0.7143, 0.4566, 0.6088], ["Zr", 0.7076, 0.2174, 0.768], ["O", 0.9011, 0.6946, 0.8214], ["O", 0.4385, 0.8953, 0.478], ["Ta", 0.2106, 0.2784, 0.7322], ["O", 0.3783, 0.7051, 0.6993], ["O", 0.9395, 0.5138, 0.6888], ["O", 0.7629, 0.3095, 0.5795], ["O", 0.5952, 0.4457, 0.495], ["Ta", 0.0102, 0.4078, 0.6489], ["O", 0.2697, 0.8889, 0.8556], ["O", 0.5904, 0.5068, 0.944], ["Ta", 0.8937, 0.2797, 0.9078], ["Zr", 0.1446, 0.9723, 0.5524], ["O", 0.7479, 0.3506, 0.8995], ["O", 0.6042, 0.3642, 0.6437], ["Ta", 0.8449, 0.6681, 0.683], ["O", 0.1799, 0.9646, 0.7604], ["Ta", 0.625, 0.602, 0.5236], ["O", 0.5972, 0.0663, 0.7796], ["O", 0.9251, 0.2653, 0.6493], ["O", 0.069, 0.4804, 0.5409], ["Zr", 0.4414, 0.0345, 0.7375], ["O", 0.2394, 0.3128, 0.7942], ["O", 0.2186, 0.3024, 0.8928], ["O", 0.8442, 0.2624, 0.8038], ["O", 0.3831, 0.2331, 0.6367]]}, "structure_after_r2scan": {"lattice_angstrom": [[11.229, 0.0, 0.0], [0.0, 11.229, 0.0], [0.0, 0.0, 31.602]], "sites_fractional": [["Ge", 0.9904, 0.9649, 0.4467], ["Ge", 0.2607, 0.2774, 0.4414], ["Ge", 0.0035, 0.5028, 0.4297], ["Ge", 0.2066, 0.7029, 0.4508], ["Ge", 0.5005, 0.0012, 0.4463], ["Ge", 0.7947, 0.2999, 0.4425], ["Ge", 0.492, 0.4624, 0.444], ["Ge", 0.7681, 0.7719, 0.4408], ["Ge", 0.365, 0.1179, 0.4026], ["Ge", 0.3735, 0.6165, 0.4067], ["Ge", 0.8851, 0.1253, 0.406], ["Ge", 0.8645, 0.6278, 0.3944], ["Si", 0.1347, 0.3782, 0.3923], ["Si", 0.1268, 0.8616, 0.4019], ["Si", 0.633, 0.3743, 0.3969], ["Si", 0.6283, 0.8859, 0.4002], ["Si", 0.2455, 0.9931, 0.3572], ["Si", 0.2566, 0.5062, 0.354], ["Si", 0.7534, 0.0062, 0.3572], ["Si", 0.7455, 0.4989, 0.3529], ["Ge", 0.0026, 0.2475, 0.3554], ["Ge", 0.0016, 0.7507, 0.3542], ["Ge", 0.4994, 0.2436, 0.3568], ["Ge", 0.4997, 0.7512, 0.3592], ["Ge", 0.1264, 0.1236, 0.3109], ["Ge", 0.3736, 0.3764, 0.3109], ["Ge", 0.1264, 0.6236, 0.3109], ["Ge", 0.3736, 0.8764, 0.3109], ["Ge", 0.6264, 0.1236, 0.3109], ["Ge", 0.8736, 0.3764, 0.3109], ["Ge", 0.6264, 0.6236, 0.3109], ["Ge", 0.8736, 0.8764, 0.3109], ["Ge", 0.0014, 0.9986, 0.2655], ["Ge", 0.2486, 0.2514, 0.2655], ["Ge", 0.0014, 0.4986, 0.2655], ["Ge", 0.2486, 0.7514, 0.2655], ["Ge", 0.5014, 0.9986, 0.2655], ["Ge", 0.7486, 0.2514, 0.2655], ["Ge", 0.5014, 0.4986, 0.2655], ["Ge", 0.7486, 0.7514, 0.2655], ["Ge", 0.3736, 0.1236, 0.2211], ["Ge", 0.3736, 0.6236, 0.2211], ["Ge", 0.8736, 0.1236, 0.2211], ["Ge", 0.8736, 0.6236, 0.2211], ["Si", 0.1264, 0.3764, 0.2211], ["Si", 0.1264, 0.8764, 0.2211], ["Si", 0.6264, 0.3764, 0.2211], ["Si", 0.6264, 0.8764, 0.2211], ["Si", 0.2486, 0.9986, 0.1777], ["Si", 0.2486, 0.4986, 0.1777], ["Si", 0.7486, 0.9986, 0.1777], ["Si", 0.7486, 0.4986, 0.1777], ["Ge", 0.0014, 0.2514, 0.1777], ["Ge", 0.0014, 0.7514, 0.1777], ["Ge", 0.5014, 0.2514, 0.1777], ["Ge", 0.5014, 0.7514, 0.1777], ["Ge", 0.1264, 0.1236, 0.1332], ["Ge", 0.3736, 0.3764, 0.1332], ["Ge", 0.1264, 0.6236, 0.1332], ["Ge", 0.3736, 0.8764, 0.1332], ["Ge", 0.6264, 0.1236, 0.1332], ["Ge", 0.8736, 0.3764, 0.1332], ["Ge", 0.6264, 0.6236, 0.1332], ["Ge", 0.8736, 0.8764, 0.1332], ["Ge", 0.9988, 0.0005, 0.0888], ["Ge", 0.2525, 0.2465, 0.0883], ["Ge", 0.997, 0.5015, 0.0894], ["Ge", 0.2503, 0.7516, 0.0869], ["Ge", 0.4973, 0.0046, 0.0867], ["Ge", 0.7452, 0.2575, 0.0844], ["Ge", 0.4979, 0.5028, 0.0846], ["Ge", 0.7466, 0.7512, 0.0884], ["Ge", 0.3686, 0.1203, 0.0388], ["Ge", 0.3592, 0.6199, 0.0377], ["Ge", 0.8633, 0.1147, 0.0428], ["Ge", 0.8514, 0.6025, 0.045], ["Si", 0.1212, 0.3706, 0.0489], ["Si", 0.1294, 0.8823, 0.0449], ["Si", 0.6267, 0.3892, 0.0361], ["Si", 0.6246, 0.8837, 0.0442], ["Si", 0.2233, 0.0154, 0.996], ["Si", 0.241, 0.4652, 0.9998], ["Si", 0.7697, 0.9656, 0.998], ["Si", 0.6849, 0.53, 0.9813], ["Ge", 0.0212, 0.2202, 0.0071], ["Ge", 0.975, 0.7609, 0.0165], ["Ge", 0.4713, 0.2787, 0.9977], ["Ge", 0.5124, 0.7454, 0.0013], ["O", 0.324, 0.1936, 0.7218], ["Zr", 0.9819, 0.0424, 0.7239], ["O", 0.8764, 0.7031, 0.7388], ["O", 0.317, 0.434, 0.7357], ["Zr", 0.0876, 0.9375, 0.8237], ["Zr", 0.017, 0.8764, 0.636], ["O", 0.0382, 0.2086, 0.7546], ["O", 0.1786, 0.9759, 0.6251], ["O", 0.0981, 0.1227, 0.832], ["Zr", 0.0064, 0.6258, 0.7748], ["O", 0.8595, 0.1221, 0.8882], ["O", 0.1734, 0.2657, 0.4875], ["O", 0.9616, 0.2554, 0.5548], ["O", 0.365, 0.0857, 0.8005], ["O", 0.539, 0.5155, 0.8648], ["O", 0.1218, 0.5525, 0.6265], ["Zr", 0.258, 0.1962, 0.8471], ["Zr", 0.6374, 0.1906, 0.5295], ["O", 0.0482, 0.8841, 0.7009], ["O", 0.3143, 0.6972, 0.589], ["O", 0.8965, 0.0054, 0.6653], ["O", 0.1171, 0.1512, 0.6885], ["O", 0.1906, 0.1423, 0.5665], ["Zr", 0.2881, 0.7114, 0.8201], ["Zr", 0.6932, 0.9871, 0.69], ["O", 0.2253, 0.7258, 0.5072], ["Ta", 0.4745, 0.6093, 0.9076], ["O", 0.9838, 0.9134, 0.8728], ["O", 0.1127, 0.7462, 0.8075], ["O", 0.2475, 0.5328, 0.8353], ["O", 0.9464, 0.2799, 0.9611], ["O", 0.4513, 0.9884, 0.6268], ["O", 0.8775, 0.8647, 0.4646], ["Zr", 0.2333, 0.5779, 0.6782], ["Zr", 0.5132, 0.4201, 0.7052], ["O", 0.6515, 0.6664, 0.9944], ["O", 0.8786, 0.8721, 0.9938], ["O", 0.1245, 0.1161, 0.9826], ["O", 0.8104, 0.5295, 0.9526], ["O", 0.6518, 0.7647, 0.7746], ["O", 0.3995, 0.3289, 0.8449], ["Zr", 0.4123, 0.3973, 0.5999], ["Zr", 0.98, 0.2933, 0.8082], ["O", 0.7873, 0.0856, 0.7321], ["Zr", 0.1577, 0.6289, 0.5676], ["O", 0.0882, 0.6005, 0.4615], ["O", 0.9084, 0.4104, 0.4642], ["O", 0.3475, 0.3754, 0.988], ["O", 0.7612, 0.2862, 0.4974], ["Ta", 0.3697, 0.4346, 0.7957], ["O", 0.5551, 0.7499, 0.5548], ["O", 0.4484, 0.6348, 0.4979], ["Ta", 0.2094, 0.8335, 0.7212], ["Zr", 0.5522, 0.3412, 0.8918], ["O", 0.6948, 0.0884, 0.6367], ["O", 0.3397, 0.5276, 0.9163], ["O", 0.6738, 0.3416, 0.716], ["Zr", 0.3978, 0.7884, 0.5269], ["O", 0.5049, 0.2579, 0.9429], ["O", 0.1539, 0.4887, 0.9596], ["O", 0.7481, 0.9126, 0.8377], ["O", 0.1501, 0.6587, 0.7323], ["Zr", 0.4978, 0.7308, 0.7403], ["O", 0.5364, 0.9046, 0.7188], ["O", 0.5082, 0.3585, 0.771], ["O", 0.8145, 0.7587, 0.9079], ["O", 0.9177, 0.728, 0.6399], ["O", 0.9752, 0.3483, 0.8703], ["Zr", 0.5213, 0.1458, 0.6312], ["Zr", 0.8214, 0.9396, 0.8941], ["O", 0.5726, 0.1026, 0.4809], ["O", 0.0175, 0.7064, 0.9638], ["O", 0.2762, 0.4344, 0.5626], ["O", 0.3037, 0.9145, 0.5624], ["Zr", 0.8792, 0.4035, 0.5359], ["O", 0.0074, 0.4546, 0.7858], ["O", 0.3854, 0.3567, 0.4618], ["Ta", 0.5072, 0.0682, 0.8374], ["O", 0.1195, 0.3125, 0.6162], ["O", 0.2847, 0.9516, 0.9551], ["O", 0.5265, 0.928, 0.8677], ["O", 0.7453, 0.5294, 0.5495], ["O", 0.0712, 0.9904, 0.4941], ["O", 0.8845, 0.4648, 0.604], ["O", 0.4744, 0.7636, 0.9444], ["Zr", 0.37, 0.9015, 0.901], ["O", 0.597, 0.1931, 0.8573], ["O", 0.3706, 0.0841, 0.8803], ["O", 0.7344, 0.9953, 0.9497], ["Zr", 0.1412, 0.3141, 0.5462], ["Zr", 0.2024, 0.1604, 0.6321], ["Ta", 0.801, 0.8139, 0.7934], ["Zr", 0.3205, 0.8585, 0.6259], ["O", 0.4148, 0.6028, 0.7871], ["O", 0.7023, 0.6969, 0.4842], ["O", 0.9795, 0.0112, 0.5887], ["O", 0.5471, 0.1271, 0.699], ["O", 0.3418, 0.8181, 0.7688], ["O", 0.0222, 0.5771, 0.8874], ["O", 0.3093, 0.9464, 0.6941], ["O", 0.7304, 0.8106, 0.6849], ["O", 0.5459, 0.5053, 0.5772], ["Zr", 0.1711, 0.471, 0.8961], ["O", 0.7109, 0.572, 0.6482], ["O", 0.3988, 0.7283, 0.8709], ["O", 0.3759, 0.4815, 0.6557], ["O", 0.1801, 0.7685, 0.659], ["O", 0.5065, 0.234, 0.5727], ["O", 0.7442, 0.0811, 0.5559], ["Zr", 0.853, 0.1383, 0.6024], ["O", 0.0829, 0.7935, 0.5771], ["O", 0.9271, 0.9303, 0.7774], ["O", 0.5622, 0.5795, 0.7159], ["O", 0.131, 0.4033, 0.6933], ["Ta", 0.9142, 0.6403, 0.9255], ["Ta", 0.6936, 0.4547, 0.6056], ["Zr", 0.6806, 0.2235, 0.759], ["O", 0.8795, 0.6909, 0.8189], ["O", 0.4263, 0.898, 0.4791], ["Ta", 0.1866, 0.2806, 0.7308], ["O", 0.3576, 0.713, 0.6953], ["O", 0.9234, 0.5191, 0.6875], ["O", 0.7433, 0.3048, 0.5798], ["O", 0.5878, 0.464, 0.4886], ["Ta", 0.9913, 0.4105, 0.6468], ["O", 0.2435, 0.882, 0.855], ["O", 0.5757, 0.509, 0.9455], ["Ta", 0.8741, 0.2724, 0.9083], ["Zr", 0.1314, 0.9715, 0.5517], ["O", 0.728, 0.3455, 0.904], ["O", 0.5769, 0.3621, 0.6407], ["Ta", 0.821, 0.6665, 0.6804], ["O", 0.1538, 0.9624, 0.76], ["Ta", 0.6031, 0.6141, 0.5222], ["O", 0.5761, 0.0751, 0.7808], ["O", 0.9062, 0.2687, 0.6496], ["O", 0.047, 0.4799, 0.5402], ["Zr", 0.4217, 0.0422, 0.7377], ["O", 0.2222, 0.3122, 0.7927], ["O", 0.196, 0.3014, 0.8913], ["O", 0.8124, 0.2671, 0.7977], ["O", 0.3602, 0.2406, 0.6361]]}, "definitions": "The barrier for holes is the channel's valence edge less the insulator's, and that for electrons is the insulator's conduction edge less the channel's. By our own rule, the glass's valence edge passes over one filled level for every 20 anions, which in oxides usually puts it 0.2 to 0.7 eV under the highest, and with nitrogen can put it further. Its conduction edge passes over up to as many empty levels that are spread over fewer than ten atoms.", "run_times": ["r²SCAN and HSE06 on the channel's crystal in our DFT code (8 atoms): 227 s on 16 vCPUs (AMD EPYC).", "melt, quench and vibrations of the glass with PET-MAD, 6 runs (104 atoms): 2,234 to 3,612 s each on 4 vCPUs (AMD EPYC).", "r²SCAN relaxation of the glass in our DFT code, 6 runs (104 atoms): 154 to 640 s each on 16 vCPUs (AMD EPYC, Intel Xeon).", "levels of the glass in our DFT code, once with HSE06 and twice with dielectric-dependent PBE0, 6 runs (104 atoms): 223 to 588 s each on 16 vCPUs (AMD EPYC, Intel Xeon).", "melt and quench of the insulator on the channel with PET-MAD, 10 runs (230 atoms): 1,165 to 2,558 s each on 16 vCPUs (AMD EPYC).", "r²SCAN relaxation of the stack in our DFT code, 10 runs (230 atoms): 184 to 433 s each on 16 vCPUs (AMD EPYC)."]}